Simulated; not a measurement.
{"formula": "Sc4TiPt5", "space_group": "P4/mmm", "property": "optical response and colour of a metal", "method": {"name": "r²SCAN", "program": "dft", "known_error": "In our tests on 21 metals, its reflectance near 633 nm missed the measured one by 4 percentage points in the median, but by 19 to 28 in copper, TiN and AuAl₂, and in an earlier test by 38 in VN."}, "notes": ["The spectrum is that of independent particles, without local fields or spin–orbit coupling. The free electrons' damping isn't calculated, but taken as 0.1 eV. The transitions between bands are smeared by 0.1 eV, and their lifetimes, which would smooth peaks and dips, are left out.", "A reflectance is a flat surface's at normal incidence, and the colour is that of its mirror reflection in daylight. They and ε are means over polarisations. The film is free-standing and has that mean ε, and the sunlight is AM1.5G. The sphere is far smaller than the wavelength, and a value for a range is a mean over photon energy. The dip is the lowest clear local minimum from 390 to 750 nm, and its place is only rough.", "The lowest plasmon is taken as the first energy at which ε₁ rises through zero with an ε₂ under 2, or under 5 if that zero is sharp. The strongest peak of energy loss can lie far higher. Over 8 eV ε₁ often grazes zero, so the plasmon can be many eV wide, and another zero could have counted. Its energy hasn't been tested against measurement."], "structure": {"cell": {"a": 3.261, "c": 16.322}, "sites": [["Sc", "2g", 0, 0, 0.1956], ["Sc", "2g", 0, 0, 0.3983], ["Ti", "1a", 0, 0, 0], ["Pt", "1d", 0.5, 0.5, 0.5], ["Pt", "2h", 0.5, 0.5, 0.0889], ["Pt", "2h", 0.5, 0.5, 0.2958]], "relaxed_in": "r²SCAN", "starting_structure": "a calculated one from the Alexandria database"}, "values": {"unscreened_plasma_energy_of_free_electrons_eV": 5.53, "least_unscreened_plasma_energy_over_polarisations_eV": 3.7, "polarisation_of_plasmon_and_onset": "across c", "lowest_plasmon_eV": 12.09, "interband_onset_eV": null, "reflectance_percent": {"450 nm": 19, "550 nm": 51, "633 nm": 63, "650 nm": 64}, "permittivity_at_633_nm": {"ε1": -6.9, "ε2": 7.4}, "dip_in_reflectance": {"wavelength_nm": 440, "reflectance_percent": 19}, "interband_ε2": {"0.5 eV": 103, "0.75 eV": 34, "1 eV": 21, "1.25 eV": 14, "1.5 eV": 9.9, "2 eV": 6.8, "3 eV": 4.0, "5 eV": 18}, "plasmonic_quality_−ε1/ε2_at_633_nm": 0.93, "colour_CIELAB": {"L*": 76, "a*": 2, "b*": 38, "C*": 38}, "sunlight_absorbed_by_an_opaque_piece_percent": 35, "daylight_through_a_10_nm_film_percent": 55, "width_of_hyperbolic_range_eV": 0.0, "absorption_of_a_small_sphere_in_water_um2_per_um3": {"400 to 700 nm": 29, "700 to 1350 nm": 4.9}, "mean_interband_ε2_from_800_to_2500_nm": 29}, "ground_state": {"method": "r²SCAN", "program": "dft", "energy_above_hull_meV_per_atom": 58, "magnetic_order": "none"}, "notes_on_the_results": {"notes": ["The free electrons' plasma energy is 5.53 eV (6.3 across c and 3.7 along c). The plasmon is given for light polarised across c, where the crystal conducts best. That polarisation's ε₁ first rises through zero at 2.51 eV, but with an ε₂ of 4.3 that is too damped to count as a plasmon. With such a loss a zero counts only if its width is under a fifth of its energy, and this one's width is 0.76 eV. The lowest zero that is sharp, or has little loss, is the plasmon at 12.09 eV.", "Up to 8 eV, the mean ε₂ of the transitions between bands has a local peak of 19 at 4.8 eV. For light polarised across c, the ε₂ of the transitions between bands is already over 1 at 0.3 eV, the lowest energy that is looked at, so no onset is given. A clear window, in which it stays under 1 just above the plasmon, is looked for only where the plasmon lies under 5 eV.", "At 633 nm, depending on the polarisation, it reflects 62% across c and 65% along c, a contrast of 3 points.", "Between 0.5 and 5 eV, a small sphere of it in water absorbs with its most prominent peak at 2.36 eV, where its cross-section for each volume is 50 μm² per μm³ and ε is −2.8 + 4.6i for the polarisation that absorbs most. The sphere's plasmon needs ε₁ near −3.5 and a small ε₂.", "From 4.88 eV to 5.00 eV, ε₁ is negative for one polarisation and positive for another, and that is the widest of several such stretches. But to count as hyperbolic it has to be larger in size than ε₂ in both, and no such range is 0.05 eV wide. Within that stretch it comes nearest at 4.94 eV, where ε is −1.3 + 19i across c and 1.4 + 18i along c."]}, "run_times": {"this_property": ["r²SCAN single point with independent-particle optics (10 atoms, 507 k-points, 180 bands, k·p interpolation between the k-points): 2.5 min on 4 vCPUs (AMD EPYC)."]}}